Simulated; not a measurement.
{"material": "amorphous Ta₅₈Ge₃₀Zr₁₂ oxide", "family": "optical oxide films and glasses", "design": {"base": "Ta", "second": "Ge", "second_percent": 30, "third": "Zr", "third_percent": 12, "fourth": null, "fourth_percent": 0}, "nominal_atomic_percent": {"Ge": 9.12, "O": 69.6, "Ta": 17.63, "Zr": 3.65}, "method": "One cell of this glass, which learned potentials quenched from the melt and DFT then relaxed. One cell's values scatter about the glass's. Springs kept the hot anions from pairing. So fast a quench leaves more disorder than a real glass has, and the composition may really crystallise or unmix. VASP then calculated the cells in r²SCAN+rVV10 at one k-point, without spin. A cell counts as relaxed if no force is over 0.15 eV/Å. A learned potential proposes how the ions follow a strain or a field, and directions in which it slides are pinned. That can leave one cell's modulus a fifth too high. The moduli are Voigt's averages, an upper bound. Neighbours are counted within 1.32 times the cation's usual distance to its three nearest anions, and their means are over the cations. The mean bond length averages each kind of bond's median. The formation energy is from the elements' crystals and molecules, whose runs had their own cutoff and k-meshes, with no correction. The electrons' responses are plain r²SCAN's. The spectrum is of independent electrons on a finer mesh, with the empty bands raised by HSE06's shift. Tauc's line is fitted where α is 30,000 to 200,000 per cm, and no gap is given where it ends well below the cells' lowest transitions. The index is at 633 nm, from ε∞ in a finite field, with that spectrum's dispersion.", "check_against_measurements": {"summary": "Against measurements on dense films and bulk glasses of oxides and oxynitrides, this method's mean error, and its root-mean-square error in a change, were: density 1% low and 5% (45 cases); Young's modulus 18% low and 21% (29 cases); index 1% high and 3% (34 cases); dielectric constant κ 3% low and 37% (76 cases); Tauc gap 13% low and 23% (31 cases, and 1 with no value). Over amorphous materials of all sorts, they were 1% high and 2% for 50 bond lengths, and 1% high and 13% for 53 coordination numbers. No formation energy or thermal conductivity was compared.", "properties": {"density": {"bar": "met", "least_change_taken_as_resolved": "12%"}, "Young's modulus": {"bar": "missed, with an error in a change of 21% (23% among films), against a bar of 11% and 64% for predicting no change", "least_change_taken_as_resolved": "26%"}, "refractive index": {"bar": "missed, with an error in a change of 4.1% among films, against a bar of 3.5% and 19% for predicting no change", "least_change_taken_as_resolved": "7%"}, "dielectric constant κ": {"bar": "missed, with an error in a change of 37% (45% among films), against a bar of 15% and 90% for predicting no change", "least_change_taken_as_resolved": "57%"}, "Tauc gap": {"bar": "missed, with an error in a change of 23%, against a bar of 9% and 39% for predicting no change", "least_change_taken_as_resolved": "26%"}, "mean bond length": {"bar": "missed, with an error in a change of 2.7% among films, against a bar of 2% and 22% for predicting no change", "least_change_taken_as_resolved": "4%"}, "mean coordination number": {"bar": "missed, with an error in a change of 13% (15% among films), against a bar of 10% and 69% for predicting no change", "least_change_taken_as_resolved": "17%"}}}, "atoms_in_the_cell": {"Ge": 10, "O": 71, "Ta": 18, "Zr": 3}, "density_g_per_cm3": 5.908, "youngs_modulus_gpa": 65.752, "mean_coordination": 5.0, "mean_bond_length_angstrom": 1.895, "formation_energy_ev_per_atom": -2.671, "bulk_modulus_gpa": 52.531, "shear_modulus_gpa": 25.458, "failures": [], "structure_from_the_learned_potential": {"cubic_cell_side_angstrom": 11.538, "positions_angstrom": {"Ge": [[4.51, 10.559, 3.709], [8.343, 10.71, 1.492], [6.083, 7.723, 3.469], [11.12, 1.695, 9.855], [10.41, 2.649, 4.527], [11.464, 11.206, 0.626], [1.921, 6.803, 1.015], [1.428, 3.815, 10.522], [10.899, 5.439, 6.834], [6.644, 1.738, 7.09]], "O": [[0.317, 6.846, 7.138], [6.137, 9.772, 10.029], [4.701, 2.292, 0.935], [0.121, 4.525, 5.582], [8.555, 10.487, 3.192], [7.13, 1.224, 3.836], [7.431, 10.209, 5.716], [8.107, 1.475, 6.212], [7.468, 4.851, 2.793], [8.345, 4.654, 11.39], [7.684, 7.205, 4.064], [5.689, 7.913, 5.432], [3.284, 10.248, 9.729], [0.614, 9.043, 4.873], [8.154, 8.776, 8.149], [5.554, 4.805, 0.726], [3.218, 5.76, 0.531], [6.918, 4.722, 5.644], [1.807, 7.592, 10.979], [0.399, 6.02, 1.367], [10.993, 8.601, 2.383], [7.212, 0.5, 1.118], [4.99, 3.548, 3.136], [2.355, 5.798, 4.945], [5.05, 0.596, 10.583], [11.325, 4.444, 10.896], [9.632, 2.605, 9.885], [4.939, 10.154, 0.829], [10.127, 5.955, 3.702], [4.46, 11.113, 5.341], [10.971, 2.104, 6.155], [2.555, 4.293, 2.764], [6.733, 6.932, 7.548], [4.6, 5.412, 6.58], [7.878, 5.182, 8.77], [2.095, 7.94, 2.299], [8.964, 3.639, 4.506], [0.719, 10.068, 11.082], [9.757, 6.606, 9.733], [2.482, 3.303, 0.252], [7.678, 9.31, 0.773], [6.398, 3.204, 8.016], [10.959, 0.43, 8.664], [2.593, 2.756, 5.31], [2.731, 7.704, 8.703], [9.326, 6.049, 6.243], [10.518, 4.488, 8.206], [3.142, 8.184, 6.015], [0.873, 9.595, 8.216], [2.861, 10.026, 3.534], [1.533, 0.122, 6.242], [4.505, 7.698, 10.943], [4.598, 0.423, 2.7], [9.76, 11.016, 0.556], [5.261, 9.599, 7.655], [4.962, 5.529, 9.151], [0.655, 10.982, 2.195], [5.4, 2.133, 5.837], [6.284, 7.311, 1.68], [7.108, 7.175, 10.71], [5.769, 9.442, 3.275], [4.68, 6.616, 3.589], [10.056, 10.954, 5.929], [6.503, 0.417, 8.183], [1.018, 2.576, 9.345], [9.862, 1.119, 3.919], [8.91, 6.771, 1.213], [0.222, 3.101, 3.524], [2.223, 5.076, 9.628], [0.141, 1.237, 11.461], [3.85, 0.717, 7.973]], "Ta": [[11.303, 0.412, 6.799], [5.36, 0.529, 0.928], [8.082, 7.133, 9.13], [10.447, 6.86, 2.146], [3.974, 6.657, 5.351], [6.686, 8.886, 6.803], [8.418, 5.553, 4.669], [6.156, 5.042, 7.722], [9.682, 4.543, 9.966], [3.95, 3.944, 1.44], [1.165, 9.395, 3.129], [3.488, 6.467, 9.933], [8.422, 0.11, 4.72], [5.021, 11.1, 9.025], [1.813, 9.215, 9.801], [7.219, 5.614, 1.083], [5.983, 8.778, 0.043], [1.662, 4.043, 4.403]], "Zr": [[1.309, 8.407, 6.655], [6.469, 3.054, 4.231], [3.422, 1.03, 6.127]]}}, "structure_relaxed_by_dft": {"cubic_cell_side_angstrom": 11.487, "positions_angstrom": {"Ge": [[4.527, 10.556, 3.7], [8.335, 10.635, 1.465], [6.026, 7.718, 3.459], [11.006, 1.65, 9.853], [10.439, 2.731, 4.642], [11.44, 11.198, 0.693], [1.915, 6.779, 0.999], [1.415, 3.742, 10.496], [10.798, 5.344, 6.806], [6.632, 1.725, 7.071]], "O": [[0.327, 6.692, 7.133], [6.119, 9.74, 9.983], [4.799, 2.331, 0.884], [11.463, 4.386, 5.499], [8.609, 10.45, 3.165], [7.106, 1.19, 3.794], [7.414, 10.184, 5.684], [8.092, 1.499, 6.172], [7.439, 4.874, 2.785], [8.285, 4.618, 11.335], [7.631, 7.208, 4.055], [5.624, 7.882, 5.394], [3.253, 10.18, 9.574], [0.602, 8.926, 4.858], [8.114, 8.747, 8.112], [5.533, 4.832, 0.683], [3.199, 5.735, 0.462], [6.877, 4.721, 5.639], [1.727, 7.563, 10.911], [0.416, 5.954, 1.386], [11.012, 8.587, 2.295], [7.214, 0.478, 1.08], [4.988, 3.549, 3.103], [2.217, 5.836, 4.967], [4.956, 0.57, 10.544], [11.26, 4.387, 10.849], [9.51, 2.553, 9.858], [4.903, 10.102, 0.85], [10.104, 6.009, 3.732], [4.502, 11.107, 5.335], [10.958, 2.017, 6.24], [2.578, 4.372, 2.729], [6.715, 6.903, 7.495], [4.534, 5.392, 6.522], [7.838, 5.151, 8.717], [2.139, 7.906, 2.289], [8.921, 3.651, 4.495], [0.805, 10.132, 11.06], [9.721, 6.546, 9.666], [2.486, 3.244, 0.281], [7.634, 9.246, 0.759], [6.363, 3.186, 8.006], [10.86, 0.348, 8.708], [2.626, 2.811, 5.269], [2.626, 7.65, 8.613], [9.256, 6.044, 6.253], [10.433, 4.353, 8.152], [3.128, 8.198, 5.998], [0.771, 9.546, 8.152], [2.892, 9.958, 3.578], [1.576, 0.097, 6.24], [4.429, 7.693, 10.843], [4.539, 0.475, 2.675], [9.769, 10.826, 0.518], [5.22, 9.552, 7.609], [4.919, 5.529, 9.07], [0.692, 10.991, 2.261], [5.4, 2.149, 5.808], [6.229, 7.301, 1.669], [7.058, 7.105, 10.682], [5.799, 9.452, 3.26], [4.606, 6.605, 3.54], [10.042, 10.868, 5.908], [6.525, 0.397, 8.164], [0.993, 2.481, 9.335], [9.855, 1.201, 3.986], [8.892, 6.758, 1.183], [0.265, 3.053, 3.498], [2.207, 4.989, 9.564], [0.03, 1.313, 0.025], [3.886, 0.789, 7.93]], "Ta": [[11.294, 0.313, 6.848], [5.354, 0.535, 0.918], [8.041, 7.098, 9.088], [10.424, 6.848, 2.131], [3.906, 6.654, 5.307], [6.662, 8.856, 6.758], [8.383, 5.559, 4.64], [6.118, 5.013, 7.63], [9.61, 4.486, 9.913], [3.978, 3.945, 1.408], [1.192, 9.356, 3.14], [3.43, 6.421, 9.843], [8.45, 0.123, 4.698], [4.994, 11.049, 8.964], [1.757, 9.189, 9.736], [7.199, 5.632, 1.056], [5.924, 8.728, 0.037], [1.672, 4.058, 4.329]], "Zr": [[1.284, 8.287, 6.654], [6.477, 3.02, 4.205], [3.418, 1.065, 6.088]]}}, "run_times": ["melt and quench on the learned potential PET-MAD-S 1.6 (with VASP's single points, to correct its pressure), 6 runs (99 to 102 atoms): 4,081 to 6,289 s each on 4 vCPUs (AMD EPYC, Intel Xeon).", "r²SCAN+rVV10 relaxation in VASP, 6 runs (99 to 102 atoms): 993 to 4,193 s each on 16 vCPUs (AMD EPYC, Intel Xeon).", "r²SCAN response to a field in VASP, 4 runs (99 to 102 atoms): 1,382 to 4,210 s each on 16 vCPUs (AMD EPYC, Intel Xeon).", "r²SCAN+rVV10 force constants in VASP, 4 runs (99 to 102 atoms): 1,152 to 1,850 s each on 16 vCPUs (AMD EPYC, Intel Xeon).", "r²SCAN+rVV10 elastic constants in VASP, 6 runs (99 to 102 atoms): 1,575 to 2,737 s each on 16 vCPUs (AMD EPYC, Intel Xeon).", "HSE06 levels in VASP, 4 runs (99 to 102 atoms): 252 to 386 s each on 16 vCPUs (AMD EPYC).", "r²SCAN optical spectrum in VASP, 4 runs (99 to 102 atoms): 554 to 707 s each on 16 vCPUs (AMD EPYC, Intel Xeon)."]}